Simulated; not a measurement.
{"formula": "Sr6Mg23", "space_group": "Fm-3m", "property": "electron–phonon coupling and superconductivity", "method": {"name": "An attempt at harmonic phonons and their coupling to the electrons by linear response in r²SCAN, without spin–orbit coupling, and then at the isotropic Eliashberg equations, with an assumed μ* of 0.13, the conventional value (arXiv:cond-mat/9604124), which we take at the phonons' root mean square energy", "program": "dft"}, "notes": ["The DFT code relaxed the crystal again in r²SCAN, where its volume is the same. Linear response gave its harmonic phonons and their coupling to the electrons, on a mesh that stands for a supercell 15 Å wide. The electrons' smearing of 0.4 eV, with which the phonons were calculated, can hide a weak charge-density wave. For the sums over the Fermi surface, the phonons and their coupling were interpolated onto a much denser mesh."], "caution": "Some of these results are doubtful; see the notes after them.", "values": {"electron_phonon_coupling_lambda": null, "superconducting_temperature_K": null}, "structure": {"cell": {"a": 14.894}, "sites": [["Sr", "24e", 0.2925, 0, 0], ["Mg", "4a", 0, 0, 0], ["Mg", "24d", 0, 0.25, 0.25], ["Mg", "32f", 0.1223, 0.1223, 0.1223], ["Mg", "32f", 0.3248, 0.3248, 0.3248]], "relaxed_in": "r²SCAN", "starting_structure": "a measured one from the Crystallography Open Database"}, "ground_state": {"method": "r²SCAN", "program": "dft", "energy_above_hull_meV_per_atom": 0, "magnetic_order": "none"}, "notes_on_the_results": {"notes": ["No value is given. Its Fermi surface has features that are too fine for the mesh. There were 2 runs, in which the phonons' mesh, the k-points and the Fermi surface's mesh stood for supercells of the following widths. At 15, 30 and 89 Å, the Fermi surface wasn't well resolved, and λ was 0.26. At 15, 30 and 119 Å, the Fermi surface wasn't well resolved, and λ was 0.25. No larger mesh was tried, by our limits on a calculation's memory and time.", "The run's numbers follow all the same. They may be far off.", "Coupling: λ = 0.25, with 0.64 states per eV per atom at r²SCAN's Fermi level. The phonons that couple have a logarithmic mean of 15.3 meV and a root mean square of 19.1 meV, so λ⟨ω²⟩ = 93 meV². That product goes inversely as the mass of the atoms that move, so it weighs light atoms most, and compares the strength of scattering only between crystals of like masses. The highest phonon is 33.7 meV.", "Phonons under 18.3 meV give half of λ. By wavevector, the 48% of the zone that couples most strongly gives half. The three lowest of the 87 branches give 9%. By the atoms that move, Sr gives 0.07 and Mg gives 0.18.", "Transition: the isotropic Eliashberg equations give none down to 0.1 K with an assumed repulsion of μ* = 0.13, or even 0.10.", "The coupling makes the electrons 1 + λ = 1.25 times as heavy, and with that their heat capacity over the temperature is γ = 55.20 mJ/(mol K²) per formula unit. The bands alone give a plasma energy of E = 2.6 eV and a Fermi speed of v = 0.34 × 10⁶ m/s, in the mean over directions. With no isotropic transition, no gap, penetration depth or coherence length is given.", "With an eighth of the points on the mesh for the Fermi surface, λ comes out 27% higher. The density of states on the mesh for the Fermi surface is 6% below the converged one, so λ is probably about as much too low. The figure that is given for the states at the Fermi level is the converged one, and not the mesh's. These numbers are from the run at 15, 30 and 119 Å. At q = (0.5, 0.5, 0.5) in the reciprocal axes of the cell that is given, where a distortion would double the primitive cell, the phonons are merely interpolated, so an instability there could be missed.", "The remaining notes are on the crystal's structure and ground state.", "The crystal's relaxation moved far from the starting structure."], "on_the_method": {"known_error": "In our tests on 39 superconductors it gave 0.3 to 5.5 times the measured transition temperature, and typically 1.3 times, on 20 its λ was typically 1.5 times the value inferred from experiment, and a few metals that hardly superconduct, or don't, got transitions of up to 12 K. Those runs had passed the checks that this one failed."}}, "run_times": {"this_property": ["r²SCAN single point (29 atoms, 16 k-points): 18 s on 4 vCPUs (Intel Xeon).", "r²SCAN single point (29 atoms, 5×5×5 k-mesh): 12 s on 16 vCPUs (AMD EPYC).", "r²SCAN relaxation (29 atoms, 4×4×4 k-mesh, 3 steps): 10 s on 16 vCPUs (AMD EPYC).", "r²SCAN DFPT electron–phonon coupling with its ground state, Boltzmann resistivity and Eliashberg equations, 2 runs (29 atoms, 32 k-points, 4-point q-mesh): 8.2 h (864-point fine k- and q-mesh) and 8.2 h (2,048-point fine k- and q-mesh) on 60 vCPUs (Intel Xeon).", "Together these used 988 vCPU-hours.", "Of these, the runs added for the Boltzmann equation for a metal (methods run: r²SCAN, r²SCAN DFPT) used 494 vCPU-hours.", "Of these, the runs added for Eliashberg theory (methods run: r²SCAN DFPT) used 494 vCPU-hours.", "A calculation may also rest on runs that weren't added for it."]}}